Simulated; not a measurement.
{"formula": "Ca3AsCl3", "space_group": "Pm-3m", "property": "point defect", "of": {"defect": "interstitial Ca"}, "method": {"name": "r²SCAN+rVV10 supercell at one k-point, searched from several starting structures in PBEsol, corrected for its size, and set against HSE06's band edges", "program": "VASP 6.6.1, with our DFT code for the band edges and the permittivity, and pydefect 0.10.1 for the correction", "known_error": "This sort of defect wasn't checked systematically, but donors' levels deeper than 0.1 eV were 0.4 eV from measured ones on average, and anion vacancies' 0.6 eV; formation energies were 0.5 eV off for Schottky and Frenkel pairs, nearly all in halides, and a like calculation of neutral oxygen vacancies was 0.8 eV off."}, "notes": ["Only a few of its possible places were calculated, so a lower one may have been missed. Only the nearest neighbours are listed, so longer bonds may be left out. HSE06 often makes so wide a gap too narrow, by a few tenths of an eV or, in the widest, by over 2 eV, so levels may lie further from one edge or both than is given, and one just inside the true gap may be missed. The edges' error also passes into the formation energies of charged states, and of those with a shallow or localised carrier.", "The remaining notes are on the crystal's structure and ground state.", "The gap in r²SCAN+rVV10 is typically 20 to 30% too narrow, by our tests."], "caution": "Some of these results are doubtful; see the notes after them.", "structure": {"cell": {"a": 5.716}, "sites": [["Ca", "3c", 0, 0.5, 0.5], ["As", "1b", 0.5, 0.5, 0.5], ["Cl", "3d", 0.5, 0, 0]], "relaxed_in": "r²SCAN+rVV10", "starting_structure": "a calculated one from the Materials Project"}, "values": {"host_band_gap_eV": 2.73, "stable_charges": [2, 1], "further_charges_may_be_stable": true, "transition_levels": [{"charges": "+2/+1", "above_valence_band_eV": null, "below_conduction_band_eV": null}], "formation_energy_with_fermi_level_at_valence_band_top_eV": {"+2": -3.47, "+1": null}, "formation_energy_with_fermi_level_in_mid_gap_eV": -0.74, "growth_for_these_energies": {"favours_the_defect": "most", "chemical_potentials_from_elements_at_0_K_eV": {"Ca": 0.0}, "in_equilibrium_with": ["elemental Ca"]}, "opposite_growth": {"chemical_potentials_from_elements_at_0_K_eV": {"Ca": -2.48}, "in_equilibrium_with": ["solid CaCl₂ (structure by analogy)", "solid CaAsCl (structure by analogy)"], "adds_to_formation_energy_eV": 2.48}}, "ground_state": {"method": "r²SCAN+rVV10", "program": "our DFT code", "energy_above_hull_meV_per_atom": 0, "magnetic_order": "none"}, "notes_on_the_results": {"notes": ["Charges from +2 to 0 were calculated, in a supercell of 56 atoms whose images lie 11.4 Å apart. There, at one k-point, VASP relaxed five defect structures with PBEsol, and then, with r²SCAN+rVV10, the best at each charge that the defect held. A relaxation stops, often at its first step in the second functional, once it is predicted to gain under 4 meV more in the first or 8 meV in the second, and that gain is counted. One that runs out of steps may have up to 50 meV left. The size correction (after Kumagai and Oba) uses a static permittivity of 9.4.", "Aligned by the mean electrostatic potential, HSE06's valence-band top lies 0.29 eV below r²SCAN+rVV10's, and its conduction-band bottom 0.31 eV above r²SCAN+rVV10's, whose gap is 2.12 eV with the supercell's settings. Unless it is said below, a deep level stays put while those edges move, so its depth changes by that edge's shift.", "The level (+2/+1) isn't settled: at a charge of +1, no state was found that holds its electron, but with a calculated band mass of 0.65 free-electron masses that would be bound too tightly for a hydrogen-like model. It isn't known whether the defect can turn negative.", "At a charge of +2, it has 6 Cl at 2.74 Å.", "These further numbers aren't settled. With a calculated band mass of 0.65 free-electron masses, a hydrogen-like model would bind the electron at a charge of +1 by roughly 0.4 eV, though it doesn't hold for so tight an orbit.", "Whether a charge more negative than +1 is stable isn't known, since that turns on an energy that this method can't give.", "These numbers aren't settled, and are only for information. With the Fermi level at the valence-band top, the formation energy came out at −0.99 eV or less at a charge of +1 and 1.64 eV or less at 0. A bound isn't a run's energy, but that of the next charge with a weakly bound carrier added.", "Cl₂ is taken as no richer than at 1000 K and 1 bar, and all else is at 0 K. With the Fermi level less than 1.73 eV above the valence-band top its energy is below zero, so it would form until it had pushed the Fermi level back."]}, "run_times": {"this_property": ["Our DFT code, r²SCAN single point, 2 runs (7 atoms): 3 s (54 k-points) and 5 s (256 k-points) on 4 vCPUs (Intel Xeon).", "Our DFT code, r²SCAN single point with band energies, 3 runs (7 atoms): from 3 s (54 k-points, bands at 3 k-points) to 6 s (54 k-points, bands at 36 k-points) on 4 vCPUs (Intel Xeon), summing to 13 s.", "Our DFT code, HSE06 single point (7 atoms, 54 k-points): 40 s on 16 vCPUs (Intel Xeon).", "Our DFT code, r²SCAN DFPT Γ-point phonons, permittivity and Born charges with their ground state (7 atoms, 5×5×5 k-mesh, 6×6×6 k-mesh for the field's response in a reduced basis): 52 s on 16 vCPUs (Intel Xeon).", "pydefect, finite-size charge corrections, 4 runs: 1 to 2 s each on 4 vCPUs (AMD EPYC), summing to 7 s.", "Its runs, timed or not, include those on the perfect crystal, and any on an element, but not those behind its hull of competing phases."]}}